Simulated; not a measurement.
{"formula": "La2NiPd", "space_group": "Amm2", "property": "plasma frequency and Fermi velocity", "method": {"name": "r²SCAN", "program": "The DFT code and BoltzTraP2 26.3.1", "known_error": "In our tests on 28 metals, its plasma frequencies missed the measured ones by 13% in the median and were mostly too high, most of all in the magnets Fe and FeSn, at 1.7 and 2.6 times the measured."}, "notes": ["BoltzTraP2 interpolated the bands from 342 irreducible k-points. The sums over the Fermi surface are at 300 K, without spin–orbit coupling. The plasma frequency is Drude's, unscreened. All electrons are taken to have one mean free path λ, which isn't calculated. Correlations that make electrons heavier are left out."], "structure": {"cell": {"a": 4.526, "b": 3.924, "c": 10.927}, "sites": [["La", "2a", 0, 0, 0], ["La", "2b", 0.5, 0, 0.27], ["Ni", "2a", 0, 0, 0.7196], ["Pd", "2b", 0.5, 0, 0.5548]], "relaxed_in": "r²SCAN", "starting_structure": "a calculated one from the Open Quantum Materials Database"}, "values": {"plasma_frequency_eV": 4.58, "rms_fermi_velocity_1e5_m_per_s": 5.14, "resistivity_times_mean_free_path_1e-16_ohm_m2": 12.4, "lowest_plasma_frequency_eV": 3.78, "highest_plasma_frequency_eV": 5.17, "resistivity_times_mean_free_path_along_best_axis_1e-16_ohm_m2": 9.6, "resistivity_times_mean_free_path_along_worst_axis_1e-16_ohm_m2": 17.5}, "ground_state": {"method": "r²SCAN", "program": "dft", "energy_above_hull_meV_per_atom": 19, "magnetic_order": "none"}, "notes_on_the_results": {"notes": ["The plasma frequency is 5.17 eV along a, 4.69 along b and 3.78 along c, with a root mean square of 4.58. On their own k-mesh, these sums have 0.74 states per eV and atom at the Fermi level.", "The resistivity times λ is 9.60 × 10⁻¹⁶ Ω m² along a, 12.4 along b and 17.5 along c, with a harmonic mean of 12.4."]}, "run_times": {"this_property": ["r²SCAN single point with band energies, 3 runs (4 atoms, 480 k-points): from 24 s (bands at 136 k-points) to 36 s (bands at 320 k-points) on 4 vCPUs (AMD EPYC), summing to 87 s.", "BoltzTraP2, band interpolation and Boltzmann transport, 2 runs (4 atoms, 3 bands): 4 s (136 irreducible k-points) and 4 s (342 irreducible k-points) on 4 vCPUs (AMD EPYC).", "Together these used 6.3 vCPU-minutes."]}}